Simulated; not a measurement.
{"material": "amorphous SiO₂/largely crystalline HfO₂ with an oxide layer of 75% Ge and 25% Dy", "family": "dipole layers between amorphous silica and largely crystalline hafnia", "design": {"dopant": "Dy", "codopant": "Ge", "share": 75}, "added_cations_1e14_per_cm2": {"Dy": 1.81, "Ge": 5.44}, "method": "Learned potentials made this structure. NEP89 quenched the two films, and PET-MAD relaxed them, and then, with every mass set to 25 u, melted the middle of the stack at 5000 K, held it at 3200 K for 4.5 ps, cooled it to 1400 K in 9 ps and then to 100 K, and relaxed it. r²SCAN in our DFT code at 500 eV (PAW, Γ point, dipole correction) then relaxed it for up to 12 steps, towards 0.12 eV/Å. Atoms tagged 0 stayed where the potentials put them, and those tagged 2 moved as one body. The undoped stacks' and crystalline oxides' values were calculated beforehand in our DFT code, with the same PAW files. A threshold shift is the vacuum step of a blank, which is the same stack with a layer of HfO₂, less this stack's. The learned potential is poor for open 4f shells, so it melted Y in place of Dy, and only the DFT relaxation tells the two apart. There Dy is trivalent, with its 4f electrons held in the core, so their levels are left out of the gap.", "check_against_measurements": "This method missed its check: for six elements, differences between mean shifts were 0.32 V off, where 0.25 was allowed and predicting no change gives 0.44. That supports a large change's direction, and not its size. The other quantities are unchecked. Measured with Dy alone, in other stacks: about −0.25 V from a 1 nm cap, of which an unknown share reached the interface (Van Elshocht et al., Journal of Vacuum Science and Technology B 27, 209, 2009). No measured shift was compared for Ge.", "limits": "There is no silicon channel, gate metal or fixed charge, and the layer was put at the interface by hand. The potentials have no explicit long-range electrostatics. PET-MAD's energies favour large dipoles more than r²SCAN's do, so it probably exaggerates differences between layers. The slab's free faces can set its gap. The melt's height is fixed by an assumed volume for each oxide, which the added thickness mostly repeats.", "note": "This is one small glass. Its step scatters from glass to glass by 0.6 to 1.2 V, depending on the layer, so only the mean of many is a prediction. A state's shares are as our DFT code divides it among the atoms, and another division would give other shares.", "caution": "Some of these results are doubtful; see the notes after them.", "zero_of_the_shifts": "The blank only adds HfO₂ to HfO₂, which should shift nothing, yet its vacuum step lies 0.26 ± 0.05 V from that of the stack with no layer, for an unknown cause. So the zero of these shifts is unsure by about that much, and those from the blank were mostly more negative than the measured ones. This layer's mean shift is negative from the blank and positive from the stack with no layer, so the calculation doesn't show which way it moves a threshold.", "threshold_shift_of_all_cells_V": {"mean": -0.14, "standard_error": 0.072, "cells": 127, "mean_from_the_stack_with_no_layer": 0.128}, "r2SCAN": {"vacuum_step_hafnia_less_silica_eV": -1.971, "slab_gap_eV": 3.98, "highest_filled_state_shares": {"O": 0.96, "Si": 0.03, "Hf": 0.0, "Ge": 0.01, "Dy": 0.01}, "lowest_empty_state_shares": {"O": 0.43, "Si": 0.01, "Hf": 0.49, "Ge": 0.06, "Dy": 0.01}, "threshold_shift_V": 0.027, "largest_force_left_eV_per_angstrom": 0.076, "dopants": {"Dy": {"effective_coordination_number": 5.15, "oxygen_bond_angstrom": 2.265, "share_of_its_oxygens_on_Si": 0.2, "share_of_its_oxygens_on_Hf": 0.7}, "Ge": {"effective_coordination_number": 4.36, "oxygen_bond_angstrom": 1.787, "share_of_its_oxygens_on_Si": 0.25, "share_of_its_oxygens_on_Hf": 0.58}}, "Si_O_Si_bridges": 43, "oxygens_on_one_Si": 10, "O_O_bonds": 0}, "structure_from_the_learned_potentials": {"cell_angstrom": [10.5, 10.5, 29.0], "elements": "O O O O O Si Si O Si Si Si Si O O O O O O Si O O O Si O Si Si O Si Si O O O O O O Si O O O O Si O O O O Si Si Si O O O Si Si Si O O O O O O O Si O O O Si O O Si Si O O Hf Hf O Hf Hf O Hf O O O O O Hf O O O O Hf O O Hf Hf Hf Hf Hf O Hf O O Hf Hf O O O O O O O O Hf O O Hf O Hf O O O O O Hf O O Hf O O O O O Hf O O O O Hf O Hf O O O Hf O O O Ge O O Ge Ge O Ge O O O O Ge O O O O Ge Dy Dy O O", "tags": "11100010101011010011110001001100010111001110101101010011110111000111000021212112221112111112212111112221211122222222222121111112212221112112122211111111111111111111111", "positions_angstrom": [[8.921, 10.013, 10.487], [10.269, 8.385, 8.632], [9.362, 6.329, 13.195], [3.056, 2.138, 5.21], [9.836, 2.84, 7.502], [6.588, 8.017, 8.459], [9.134, 5.761, 11.713], [6.633, 6.939, 7.255], [2.958, 8.231, 9.343], [5.746, 5.693, 6.767], [3.622, 5.229, 11.492], [9.728, 3.36, 5.948], [7.272, 0.482, 12.544], [7.994, 10.038, 15.982], [7.892, 8.933, 8.304], [3.175, 1.914, 10.204], [4.562, 0.267, 6.377], [6.863, 2.815, 7.442], [6.28, 6.422, 11.091], [1.388, 2.666, 11.946], [6.682, 2.963, 13.538], [6.699, 7.352, 9.878], [1.737, 2.535, 6.043], [1.404, 1.349, 7.119], [3.181, 6.99, 6.622], [0.276, 7.018, 9.367], [0.522, 5.616, 8.451], [4.098, 9.515, 7.243], [8.746, 0.022, 12.039], [3.925, 8.981, 13.25], [2.936, 9.624, 8.395], [5.341, 8.984, 8.132], [10.031, 4.957, 6.073], [1.757, 0.261, 11.811], [1.696, 6.51, 6.221], [1.732, 1.488, 10.78], [3.959, 8.41, 10.621], [2.199, 10.479, 14.814], [3.284, 7.019, 8.257], [5.412, 4.876, 8.128], [4.472, 2.494, 10.989], [0.632, 1.568, 9.607], [4.928, 5.65, 10.617], [1.871, 3.975, 6.812], [4.076, 3.748, 11.966], [6.883, 3.196, 5.848], [1.095, 4.274, 11.919], [7.002, 3.424, 15.063], [3.531, 8.483, 6.121], [10.04, 4.416, 11.544], [0.426, 2.668, 5.087], [4.239, 7.882, 12.139], [5.512, 3.273, 8.242], [0.095, 1.511, 8.075], [9.695, 6.725, 10.537], [7.54, 5.494, 11.478], [1.627, 7.636, 10.033], [6.496, 8.569, 18.011], [6.562, 4.777, 5.718], [5.041, 1.419, 12.009], [3.426, 6.506, 12.477], [9.184, 9.574, 8.931], [9.449, 0.382, 7.977], [4.343, 6.039, 6.042], [8.344, 2.953, 5.24], [6.131, 1.434, 13.214], [5.516, 2.863, 9.801], [5.818, 7.441, 12.286], [0.892, 5.282, 6.913], [4.426, 1.811, 6.0], [4.299, 2.592, 7.424], [5.72, 2.302, 5.152], [7.365, 1.721, 23.483], [0.402, 2.475, 19.882], [2.112, 0.578, 23.902], [0.21, 8.243, 19.764], [3.864, 1.728, 23.482], [5.57, 9.516, 20.288], [0.969, 7.215, 16.615], [2.109, 5.831, 23.91], [0.361, 2.981, 21.904], [9.112, 8.271, 23.851], [2.597, 7.708, 15.591], [9.621, 6.235, 16.585], [3.562, 9.961, 19.307], [5.616, 0.577, 23.905], [7.295, 1.511, 18.1], [9.147, 4.181, 20.237], [1.915, 9.311, 20.27], [7.649, 2.764, 19.704], [4.672, 1.105, 18.867], [0.359, 5.506, 22.095], [3.86, 6.981, 23.48], [0.912, 1.117, 13.475], [9.112, 9.639, 22.373], [0.901, 10.42, 16.568], [7.276, 8.412, 19.82], [5.654, 3.594, 19.824], [9.352, 5.298, 18.47], [0.336, 3.787, 18.289], [9.11, 5.829, 23.913], [0.361, 1.724, 23.483], [5.613, 9.642, 22.377], [9.194, 1.6, 20.075], [5.612, 5.833, 23.909], [2.161, 4.034, 20.182], [8.995, 6.999, 19.418], [10.051, 1.091, 17.45], [7.364, 0.256, 22.085], [5.611, 3.02, 23.857], [9.113, 3.016, 23.865], [2.111, 9.645, 22.374], [2.108, 8.272, 23.846], [0.361, 8.232, 21.893], [7.362, 6.978, 23.482], [0.361, 0.259, 22.087], [9.111, 4.388, 22.39], [7.371, 2.979, 21.904], [5.608, 8.274, 23.852], [3.729, 8.275, 18.351], [3.862, 8.233, 21.894], [0.623, 8.854, 17.866], [3.785, 2.582, 19.824], [0.962, 6.43, 18.625], [7.605, 4.304, 18.177], [2.195, 4.791, 18.284], [6.122, 6.718, 19.805], [7.366, 8.228, 21.895], [3.861, 5.506, 22.097], [10.138, 0.388, 14.888], [3.865, 0.259, 22.089], [5.612, 4.394, 22.387], [2.114, 3.019, 23.857], [5.692, 6.348, 16.996], [3.977, 5.668, 18.632], [0.144, 8.605, 15.449], [0.36, 6.98, 23.479], [4.627, 9.513, 15.924], [5.562, 4.475, 17.809], [9.11, 0.572, 23.903], [9.125, 9.376, 20.224], [7.364, 5.505, 22.096], [2.109, 4.392, 22.386], [3.864, 2.981, 21.9], [1.744, 5.181, 16.257], [5.476, 0.993, 14.599], [1.048, 4.185, 14.928], [1.534, 4.847, 13.37], [7.349, 5.028, 15.056], [9.158, 9.269, 14.733], [5.045, 7.181, 18.507], [9.082, 9.227, 12.988], [8.872, 5.907, 14.862], [9.76, 1.214, 12.375], [2.13, 4.959, 10.857], [8.201, 7.663, 14.982], [9.838, 4.361, 14.918], [8.406, 1.142, 16.792], [8.141, 2.423, 15.644], [5.7, 3.348, 16.126], [1.526, 2.522, 14.902], [2.651, 0.232, 17.478], [3.309, 9.113, 14.866], [4.452, 1.266, 16.489], [6.386, 8.271, 15.962], [3.65, 3.317, 17.865], [2.126, 1.418, 19.888]]}, "structure_after_r2SCAN": {"cell_angstrom": [10.5, 10.5, 29.0], "elements": "O O O O O Si Si O Si Si Si Si O O O O O O Si O O O Si O Si Si O Si Si O O O O O O Si O O O O Si O O O O Si Si Si O O O Si Si Si O O O O O O O Si O O O Si O O Si Si O O Hf Hf O Hf Hf O Hf O O O O O Hf O O O O Hf O O Hf Hf Hf Hf Hf O Hf O O Hf Hf O O O O O O O O Hf O O Hf O Hf O O O O O Hf O O Hf O O O O O Hf O O O O Hf O Hf O O O Hf O O O Ge O O Ge Ge O Ge O O O O Ge O O O O Ge Dy Dy O O", "tags": "11100010101011010011110001001100010111001110101101010011110111000111000021212112221112111112212111112221211122222222222121111112212221112112122211111111111111111111111", "positions_angstrom": [[8.992, 9.898, 10.439], [10.293, 8.353, 8.544], [9.437, 6.05, 13.085], [3.056, 2.138, 5.21], [9.836, 2.84, 7.502], [6.588, 8.017, 8.459], [9.193, 5.608, 11.565], [6.633, 6.939, 7.255], [2.957, 8.218, 9.337], [5.746, 5.693, 6.767], [3.679, 5.024, 11.434], [9.728, 3.36, 5.948], [7.23, 0.106, 12.473], [7.872, 9.571, 15.774], [7.892, 8.933, 8.304], [3.196, 1.747, 10.178], [4.562, 0.267, 6.377], [6.863, 2.815, 7.442], [6.319, 6.286, 11.022], [1.366, 2.459, 11.9], [6.699, 2.595, 13.477], [6.676, 7.324, 9.873], [1.737, 2.535, 6.043], [1.404, 1.349, 7.119], [3.181, 6.99, 6.622], [0.284, 7.016, 9.336], [0.522, 5.616, 8.451], [4.098, 9.515, 7.243], [8.736, -0.224, 11.994], [3.923, 8.751, 13.203], [2.936, 9.624, 8.395], [5.341, 8.984, 8.132], [10.031, 4.957, 6.073], [1.705, 0.044, 11.69], [1.696, 6.51, 6.221], [1.746, 1.326, 10.733], [3.997, 8.289, 10.591], [2.046, 10.037, 14.695], [3.284, 7.019, 8.257], [5.412, 4.876, 8.128], [4.503, 2.313, 10.952], [0.634, 1.524, 9.592], [4.981, 5.482, 10.578], [1.871, 3.975, 6.812], [4.13, 3.557, 11.955], [6.883, 3.196, 5.848], [1.133, 4.071, 11.77], [6.96, 3.055, 15.011], [3.531, 8.483, 6.121], [10.113, 4.29, 11.296], [0.426, 2.668, 5.087], [4.251, 7.684, 12.077], [5.512, 3.273, 8.242], [0.095, 1.511, 8.075], [9.703, 6.7, 10.492], [7.595, 5.358, 11.34], [1.62, 7.633, 10.032], [6.313, 7.888, 17.702], [6.562, 4.777, 5.718], [5.057, 1.18, 11.916], [3.437, 6.306, 12.4], [9.218, 9.539, 8.874], [9.449, 0.382, 7.977], [4.343, 6.039, 6.042], [8.344, 2.953, 5.24], [6.119, 1.089, 13.138], [5.524, 2.781, 9.779], [5.83, 7.229, 12.28], [0.892, 5.282, 6.913], [4.426, 1.811, 6.0], [4.299, 2.592, 7.424], [5.72, 2.302, 5.152], [7.078, 0.859, 23.221], [0.07, 1.736, 19.537], [1.825, -0.285, 23.64], [-0.017, 7.515, 19.523], [3.578, 0.865, 23.22], [5.284, 8.587, 20.008], [0.93, 6.742, 16.452], [1.822, 4.969, 23.648], [0.075, 2.118, 21.642], [8.825, 7.408, 23.59], [2.527, 7.314, 15.413], [9.555, 5.74, 16.395], [3.294, 9.345, 19.115], [5.33, -0.285, 23.644], [6.97, 0.891, 17.727], [8.937, 3.385, 19.957], [1.68, 8.559, 20.053], [7.347, 2.066, 19.463], [4.568, 0.433, 18.91], [0.073, 4.644, 21.834], [3.573, 6.119, 23.218], [0.846, 0.772, 13.41], [8.826, 8.776, 22.111], [0.81, 9.921, 16.464], [7.054, 7.558, 19.53], [5.387, 3.004, 19.737], [9.142, 4.597, 18.167], [0.125, 3.161, 18.0], [8.823, 4.967, 23.651], [0.074, 0.862, 23.221], [5.327, 8.78, 22.115], [8.851, 0.865, 19.8], [5.325, 4.971, 23.647], [1.87, 3.314, 19.941], [8.776, 6.23, 19.198], [9.909, 0.57, 17.397], [7.078, -0.606, 21.823], [5.325, 2.157, 23.595], [8.826, 2.153, 23.603], [1.824, 8.782, 22.112], [1.822, 7.41, 23.584], [0.074, 7.37, 21.631], [7.076, 6.116, 23.22], [0.074, -0.603, 21.825], [8.825, 3.526, 22.128], [7.085, 2.116, 21.642], [5.321, 7.411, 23.59], [3.414, 7.726, 18.028], [3.576, 7.371, 21.632], [0.48, 8.32, 17.72], [3.52, 1.928, 19.598], [0.783, 5.824, 18.443], [7.377, 3.669, 18.002], [1.981, 4.175, 18.086], [5.947, 5.828, 19.196], [7.08, 7.366, 21.634], [3.574, 4.643, 21.835], [10.052, -0.007, 14.857], [3.579, -0.603, 21.828], [5.325, 3.531, 22.126], [1.827, 2.156, 23.595], [5.258, 5.789, 16.611], [3.654, 5.174, 18.444], [0.064, 8.14, 15.308], [0.073, 6.118, 23.217], [4.62, 9.074, 15.814], [5.342, 4.045, 17.749], [8.824, -0.29, 23.641], [8.83, 8.59, 19.963], [7.077, 4.643, 21.834], [1.822, 3.529, 22.124], [3.577, 2.119, 21.638], [1.659, 4.727, 16.088], [5.483, 0.61, 14.515], [0.998, 3.821, 14.699], [1.54, 4.629, 13.239], [7.307, 4.668, 14.969], [9.09, 8.835, 14.598], [4.757, 6.671, 18.134], [9.14, 8.934, 12.853], [8.85, 5.502, 14.677], [9.671, 1.007, 12.41], [2.22, 4.728, 10.743], [8.135, 7.248, 14.805], [9.784, 3.943, 14.611], [8.308, 0.64, 16.557], [8.15, 2.097, 15.606], [5.653, 2.941, 16.036], [1.477, 2.171, 14.732], [2.613, -0.292, 17.284], [3.241, 8.768, 14.797], [4.753, 0.733, 16.532], [6.183, 7.57, 15.616], [3.554, 2.747, 17.698], [1.858, 0.721, 19.6]]}, "notes_on_the_results": {"known_limit": "Where our DFT code holds a lanthanide's 4f shell in the core, it uses pslibrary's PAW files with an added f projector. That projector was set by agreement with VASP, so a repeat in VASP isn't wholly independent. "}, "run_times": ["melt and quench of 2 cells with the learned potential PET-MAD, 64 runs (167 atoms): 2,056 to 4,812 s each on 4 vCPUs (AMD EPYC, Intel Xeon).", "r²SCAN relaxation in our DFT code, 127 runs (167 atoms): 103 to 2,742 s each on 16 vCPUs (AMD EPYC, Intel Xeon).", "HSE06 single point in our DFT code, 4 runs (167 atoms): 572 to 2,752 s each on 16 vCPUs (AMD EPYC, Intel Xeon)."]}